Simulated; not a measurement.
{"formula": "LiSr8", "space_group": "I4/mmm", "property": "Bader charges", "method": {"name": "r²SCAN, with Bader's analysis of the density", "program": "our DFT code", "known_error": "In our tests on over 100 crystals, our DFT code's and VASP's mean charges of an element differed by 0.01 e in the median, and by about 0.3 e at most, in perchlorates, where our DFT code's match a calculation with all the electrons."}, "notes": ["Sites are numbered by element in the order of the structure's list, and are given only where an element's atoms differ by 0.05 e or more.", "A Bader charge is not an oxidation state: in a salt it's usually smaller, and in an alloy it also counts how the atoms share the space.", "Our own script averages the atoms' charges, and gives any maximum of the density on a bond between two like atoms of a non-metal or metalloid to those atoms.", "Electrons between the atoms, as in an electride, count as an atom's unless the density has a maximum there."], "caution": "The crystal's structure or ground state is in some doubt; see the notes after the results.", "structure": {"cell": {"a": 14.155, "c": 4.711}, "sites": [["Li", "2a", 0, 0, 0], ["Sr", "8h", 0.3426, 0.3426, 0], ["Sr", "8i", 0.3357, 0, 0]], "relaxed_in": "r²SCAN", "starting_structure": "a calculated one from the Alexandria database"}, "values": {"mean_charges_e": {"Li": 0.82, "Sr": 0.04}, "charges_of_unlike_sites_e": {"Sr1": 0.38, "Sr2": -0.3}, "mean_basin_volumes_Å3": {"Li": 6.3, "Sr": 54.4}, "electrons_outside_the_atoms_per_formula_unit": 1.15}, "ground_state": {"method": "r²SCAN", "program": "our DFT code", "energy_above_hull_meV_per_atom": 39, "magnetic_order": "none", "kind_of_order_is_decided_in_this_method": false}, "notes_on_the_results": {"notes": ["The density has maxima away from the nuclei, whose 1.15 electrons per formula unit belong to no atom.", "The basins leave out 7% of the cell, where the density is under 0.001 electrons per bohr³ or belongs to no atom.", "The remaining notes are on the crystal's structure and ground state.", "A rougher run with a net moment of 1 μB held in the primitive cell lay 6.9 meV per atom lower, so a state with moments probably lies lower."]}, "run_times": {"this_property": ["Our DFT code, r²SCAN single point with Bader charges (9 atoms, 192 k-points): 33 s on 4 vCPUs (Intel Xeon)."]}}